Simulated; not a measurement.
{"formula": "Li3GaSiO5", "space_group": "Pna2_1", "property": "second-order optical susceptibility", "method": {"name": "r²SCAN perturbation theory to third order, for the electrons at low frequency with the ions held", "program": "The DFT code, with our own scripts for the figures over directions", "known_error": "In our tests on 17 crystals with gaps over 1.5 eV in r²SCAN, a main entry was typically 15% from the one measured with infrared light and at worst 3 times it, in NaNO₂, and small entries were far rougher."}, "notes": ["The response has local fields but no excitons, and keeps r²SCAN's own gap, which is about 4.6 eV on its k-mesh, though a mesh can miss the band edges.", "d is half of χ⁽²⁾, in Voigt's notation with x, y and z along a, b and c. Symmetry, and Kleinman's at low frequency, gives the entries that aren't listed, and all change sign in the inverted crystal.", "A powder's d is Kurtz and Perry's root mean square over orientations, which ignores phase matching. The largest d is a size, without its sign.", "Miller's ratio is the powder's d over the cube of the mean linear susceptibility.", "The remaining notes are on the crystal's structure and ground state.", "The gap in r²SCAN is typically 20 to 30% too narrow, by our tests."], "values": {"powder_d_pm_per_V": 0.28, "largest_d_with_pump_and_harmonic_polarised_alike_pm_per_V": 0.6, "light_polarised_for_that_d": "along c", "d_pm_per_V": {"d33": -0.6, "d32": 0.15, "d31": -0.14}, "refractive_indices_for_light_polarised": {"along a": 1.663, "along b": 1.649, "along c": 1.678}, "miller_ratio_pm_per_V": 0.051}, "structure": {"cell": {"a": 5.376, "b": 15.544, "c": 4.846}, "sites": [["Li", "4a", 0.1647, 0.0053, 0], ["Li", "4a", 0.167, 0.593, 0.0032], ["Li", "4a", 0.1776, 0.1952, 0.0035], ["Ga", "4a", 0.1684, 0.8009, 0.0049], ["Si", "4a", 0.1665, 0.4024, 0.9997], ["O", "4a", 0.119, 0.6015, 0.4017], ["O", "4a", 0.1597, 0.2034, 0.4076], ["O", "4a", 0.1821, 0.3949, 0.3427], ["O", "4a", 0.1838, 0.9859, 0.3994], ["O", "4a", 0.1867, 0.8132, 0.3876]], "relaxed_in": "r²SCAN", "starting_structure": "a calculated one from the Materials Project"}, "ground_state": {"method": "r²SCAN", "program": "dft", "energy_above_hull_meV_per_atom": 0, "magnetic_order": "none"}, "run_times": {"this_property": ["r²SCAN DFPT Raman tensors and χ⁽²⁾ with their ground state (40 atoms, 12 k-points, 40-point k-mesh for the density and further k-points of its own for the field's response): 64 s on 16 vCPUs (AMD EPYC)."]}}